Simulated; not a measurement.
{"formula": "Ba2Zn2Sn", "space_group": "Cmmm", "property": "optical response and colour of a metal", "method": {"name": "r²SCAN", "program": "dft", "known_error": "In our tests on 21 metals, its reflectance near 633 nm missed the measured one by 4 percentage points in the median, but by 19 to 28 in copper, TiN and AuAl₂, and in an earlier test by 38 in VN."}, "notes": ["The spectrum is that of independent particles, without local fields or spin–orbit coupling. The free electrons' damping isn't calculated, but taken as 0.1 eV. The transitions between bands are smeared by 0.1 eV, and their lifetimes, which would smooth peaks and dips, are left out.", "A reflectance is a flat surface's at normal incidence, and the colour is that of its mirror reflection in daylight. They and ε are means over polarisations. The film is free-standing and has that mean ε, and the sunlight is AM1.5G. The sphere is far smaller than the wavelength, and a value for a range is a mean over photon energy. The dip is the lowest clear local minimum from 390 to 750 nm, and its place is only rough.", "The lowest plasmon is taken as the first energy at which ε₁ rises through zero with an ε₂ under 2, or under 5 if that zero is sharp. The strongest peak of energy loss can lie far higher. Over 8 eV ε₁ often grazes zero, so the plasmon can be many eV wide, and another zero could have counted. Its energy hasn't been tested against measurement."], "structure": {"cell": {"a": 4.861, "b": 15.046, "c": 4.261}, "sites": [["Ba", "4i", 0, 0.1171, 0], ["Zn", "4j", 0, 0.294, 0.5], ["Sn", "2c", 0.5, 0, 0.5]], "relaxed_in": "r²SCAN", "starting_structure": "a calculated one from the Alexandria database"}, "values": {"unscreened_plasma_energy_of_free_electrons_eV": 3.69, "least_unscreened_plasma_energy_over_polarisations_eV": 2.54, "polarisation_of_plasmon_and_onset": "along c", "lowest_plasmon_eV": 9.98, "interband_onset_eV": null, "reflectance_percent": {"450 nm": 47, "550 nm": 43, "633 nm": 45, "650 nm": 48}, "permittivity_at_633_nm": {"ε1": -1.4, "ε2": 9.8}, "dip_in_reflectance": {"wavelength_nm": 580, "reflectance_percent": 42}, "interband_ε2": {"0.5 eV": 41, "0.75 eV": 35, "1 eV": 24, "1.25 eV": 25, "1.5 eV": 16, "2 eV": 9.7, "3 eV": 8.7, "5 eV": 4.2}, "plasmonic_quality_−ε1/ε2_at_633_nm": 0.14, "colour_CIELAB": {"L*": 72, "a*": 0, "b*": -3, "C*": 3}, "sunlight_absorbed_by_an_opaque_piece_percent": 43, "daylight_through_a_10_nm_film_percent": 36, "width_of_hyperbolic_range_eV": 0.0, "absorption_of_a_small_sphere_in_water_um2_per_um3": {"400 to 700 nm": 23, "700 to 1350 nm": 8.7}, "mean_interband_ε2_from_800_to_2500_nm": 28}, "ground_state": {"method": "r²SCAN", "program": "dft", "energy_above_hull_meV_per_atom": 148, "magnetic_order": "none"}, "notes_on_the_results": {"notes": ["The free electrons' plasma energy is 3.69 eV (3.3 along a, 2.5 along b and 4.9 along c). The plasmon is given for light polarised along c, where the crystal conducts best. That polarisation's ε₁ first rises through zero at 2.61 eV, but with an ε₂ of 6.2 that is too damped to count as a plasmon. The lowest zero that is sharp, or has little loss, is the plasmon at 9.98 eV.", "Up to 8 eV, the mean ε₂ of the transitions between bands has a local peak of 13 at 2.4 eV. For light polarised along c, the ε₂ of the transitions between bands is already over 1 at 0.3 eV, the lowest energy that is looked at, so no onset is given. A clear window, in which it stays under 1 just above the plasmon, is looked for only where the plasmon lies under 5 eV.", "At 633 nm, by axis, ε is 1.2 + 9.3i along a, −2.9 + 13i along b and −2.6 + 7.4i along c. Depending on the polarisation, it reflects 39% along a, 51% along b and 46% along c, a contrast of 13 points by the unrounded values.", "The absorption of a small sphere of it in water has no strong, clear peak between 0.5 and 5 eV, but rises to 106 μm² per μm³ by 5 eV. The sphere's plasmon needs ε₁ near −3.5 and a small ε₂.", "From 2.62 eV to 3.61 eV, ε₁ is negative for one polarisation and positive for another, and that is the widest of several such stretches. But to count as hyperbolic it has to be larger in size than ε₂ in both, and no such range is 0.05 eV wide. Within that stretch it comes nearest at 3.12 eV, where ε is −0.36 + 8.1i along a, −6.7 + 9.8i along b and 0.98 + 6.9i along c."]}, "run_times": {"this_property": ["r²SCAN single point with independent-particle optics (5 atoms, 378 k-points, 189-point k-mesh for the optics, 84 bands, k·p interpolation between the k-points): 42 s on 4 vCPUs (AMD EPYC)."]}}